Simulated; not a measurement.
{"title": "an adsorbed ReO taking O from the terrace, and leaving as ReO₂, on Re(0001) with 9 O on the cell's terrace", "sort": "a metal adatom's uptake of a ligand, and its desorption", "process": "chemical etching, by neutral molecules or atoms in a vacuum, with no ions, light or solvent", "equation": "*ReO + *O → ReO₂(g)", "notation": "A star marks an atom or group that is bound to the metal, and (g) one molecule in the gas. The adatom is written with every ligand that touches it, whether or not that also touches the terrace.", "surface": "Re(0001), with one Re adatom as *ReO, and 9 further O on the terrace in each cell (8.6 per nm²). A learned potential relaxed 240 arrangements, and DFT 2 of the lowest that have just those ligands on the adatom, a further O near it and a whole terrace. The lowest that kept those ligands and the terrace in DFT began the search for paths. But the energies count from a form that r²SCAN+rVV10 puts about 0.37 eV lower. It came from a later check, which compared the minima that DFT had already met with any new ones that a learned potential proposed and DFT relaxed, with the further O at any distance. Another may be lower still.", "series": [{"series": "A metal's adatom takes a ligand from the terrace and desorbs (the element that it takes: O; the atoms of that element that it already has: 1; its other ligands, which are O atoms: 0; the atoms of that element on the cell's terrace: 9)", "what_changes": "the metal and its face", "here": "Re on Re(0001)"}, {"series": "A metal's adatom takes a ligand from the terrace and desorbs (the metal and its face: Re on Re(0001); the element that it takes: O; its other ligands, which are O atoms: 0; the atoms of that element on the cell's terrace: 9)", "what_changes": "the atoms of that element that it already has", "here": 1}, {"series": "A metal's adatom takes a ligand from the terrace and desorbs (the metal and its face: Re on Re(0001); the element that it takes: O; the atoms of that element that it already has: 1; its other ligands, which are O atoms: 0)", "what_changes": "the atoms of that element on the cell's terrace", "here": 9}], "method": {"slab": "The slab was cut from the bulk crystal, with 4 atomic layers. The lowest 2 are held at the bulk's places. For this record DFT relaxed all but the 32 held atoms of the slab's 75 (Re₆₅O₁₀), in a periodic cell of 11.01 by 11.01 Å at 120° (1.05 nm²) that is 22.5 Å high.", "dft": "Plane-wave PAW DFT, with a cutoff of 540 eV (around which the plane waves fade out), a 3×3 mesh of k-points centred on Γ, Gaussian smearing of 0.2 eV and a dipole correction. Each gas is one molecule in a box, at the same cutoff. Structures were converged on r²SCAN+rVV10's own forces, to 0.03 eV/Å unless a doubt says otherwise, by our optimiser, in which a learned potential only chooses the next point. Each energy is then a single point with a search for lower electronic states, magnetic ones included. The values in rev-vdW-DF2 and RPBE are such single points on r²SCAN+rVV10's structures, and not those methods' own minima or saddles. RPBE has no dispersion term, so can put a state that dispersion binds, as it does a large adsorbed molecule, far too high.", "search": "Paths were searched with the potential PET-MAD (PET-MAD-S 1.6, learned from r²SCAN without spin), with D3(BJ) added. From 8 choices of reacting atoms it relaxed 383 poses with the bonds half made, tried to climb from 20 of them to saddles, and drove the bonds from 40 other starts, and found 47 paths, repeats included. The choices were of these sorts: with O pulled along the terrace; with O pulled off the terrace. 8 of the lowest paths were then tried in DFT. Each saddle has a negative curvature in DFT, and was followed down on both sides. A lower path, or another reaction altogether, may exist. Beside those counts, a second search from 52 new starts, with another learned potential, offered DFT two further paths. The path from those searches leaves out a move of over 1 Å on the terrace. So a learned potential tried 155 hops, turns and uptakes, in search of a whole route, with any minima that the terrace's symmetry or an exchange of like atoms relates taken as one. DFT sized 1 route, by a few steps of relaxation at new minima, and across the proposed modes of new saddles. The record gives the best that DFT then followed, with each saddle converged and followed down on both sides. Not every saddle's vibrations were calculated, and at those without, only a few directions were tested for a second negative curvature.", "zero_point_terms": "They are harmonic, from the vibrations of 9 atoms at and around the reacting bonds, with all the others held.", "warnings": "The optimiser's points go through the program's interface for dynamics, which can warn of a trajectory's energy whenever the search jumps to an unrelated structure. A real change of electronic state at a given structure shows against its single point, and is then listed as a doubt."}, "known_errors": ["This sort of step hasn't been checked against measurements. In a related check of 14 measured bonds of H, O, Cl and I atoms to metals, r²SCAN+rVV10 overbound by a mean 12% (28% in the four with a halogen), where RPBE erred by 5%.", "In 25 such steps whose site and path were searched again, from other seeds and harder, the barrier moved by a mean 0.09 eV (16%). It fell by 0.1 to 0.2 eV in four, and rose by 0.1 to 0.5 eV in six. ", "Energies are electronic ones, extrapolated to no smearing, with no zero-point, thermal or entropy terms and no spin–orbit coupling. They hold for this slab and coverage, and the slab's size wasn't varied for this case.", "The adatom stands for one that a step edge, an ion or earlier etching has supplied, and the cost of making it isn't included. Real metals often etch through a thicker reacted layer, or as dimers and trimers, which weren't calculated."], "doubts": ["The leaving molecule has an open shell, for which semilocal DFT without spin–orbit coupling is less sure. That bears only on the energies to the gas.", "Some of these results are doubtful; see the notes after them."], "reacting_bonds": {"mechanism_searched": "The adatom binds one more O, which may also stay bound to the terrace. The path ends at the adsorbed ReO₂, if that has a minimum, and the desorption is then given only as an energy.", "bonds_to_form": ["Re65–O69"], "bonds_free_to_break_or_stay": ["Re57–O69", "Re61–O69", "Re62–O69"]}, "outcome": "4 saddles were found on the path. The step's largest rise is from the surface before the step to the products apart. At the path's end the new ligand is on 2 terrace atoms.", "values": [{"quantity": "barrier", "definition": "The energy of saddle 4 less that of the surface before the step. It's the path's largest rise from a minimum to a later saddle. Each method takes its own largest such value, among the sound states that it calculated, so in RPBE it's from the surface before the step to saddle 3.", "eV": {"r²SCAN+rVV10": 1.03, "rev-vdW-DF2": 0.94, "RPBE": 1.31}, "agreement": "The slab's 2 methods with dispersion span 0.09 eV, or 9% of r²SCAN+rVV10's value.", "zero_point_term_to_add_eV": {"r²SCAN+rVV10": -0.02}}, {"quantity": "reverse barrier", "definition": "The energy of saddle 4 less that of the path's end. It's the largest such rise on the way back from the path's end, from a minimum that has the new bond, and before any clearly lower one that lacks it. Each method takes its own largest such value, among the sound states that it calculated, so in RPBE it's from the path's end to saddle 3.", "eV": {"r²SCAN+rVV10": 0.3, "rev-vdW-DF2": 0.29, "RPBE": 0.46}, "agreement": "The slab's 2 methods with dispersion span 0.01 eV, or 3% of r²SCAN+rVV10's value.", "zero_point_term_to_add_eV": {"r²SCAN+rVV10": 0.01}}, {"quantity": "largest rise", "definition": "Each method's own largest rise from one state to a later one, between the reactants and the products, among the states that it calculated. In r²SCAN+rVV10 it's from the surface before the step to the products apart.", "eV": {"r²SCAN+rVV10": 4.92, "rev-vdW-DF2": 4.67, "RPBE": 3.36}, "agreement": "The slab's 2 methods with dispersion span 0.25 eV, or 5% of r²SCAN+rVV10's value.", "zero_point_term_to_add_eV": {"r²SCAN+rVV10": -0.04}}, {"quantity": "reaction energy", "definition": "The energy of the products apart less that of the surface before the step. It's negative where the step releases energy. The surface after is the lowest of 4 relaxed forms.", "eV": {"r²SCAN+rVV10": 4.92, "rev-vdW-DF2": 4.67, "RPBE": 3.36}, "agreement": "The slab's 2 methods with dispersion agree on the sign, and span 0.25 eV, or 5% of r²SCAN+rVV10's value. RPBE, without dispersion, has the same sign as r²SCAN+rVV10.", "zero_point_term_to_add_eV": {"r²SCAN+rVV10": -0.04}}, {"quantity": "reaction energy before anything leaves", "definition": "The energy of the path's end less that of the surface before the step. The path's end may not be the adsorbed product's lowest form.", "eV": {"r²SCAN+rVV10": 0.72, "rev-vdW-DF2": 0.65, "RPBE": 0.85}, "agreement": "The slab's 2 methods with dispersion agree on the sign, and span 0.07 eV, or 10% of r²SCAN+rVV10's value. RPBE, without dispersion, has the same sign as r²SCAN+rVV10.", "zero_point_term_to_add_eV": {"r²SCAN+rVV10": -0.02}}, {"quantity": "desorption energy of what leaves", "definition": "The energy of the products apart less that of the path's end. It includes the surface's relaxation afterwards, and no barrier to it was searched for. The path's end may not be the adsorbed product's lowest form.", "eV": {"r²SCAN+rVV10": 4.2, "rev-vdW-DF2": 4.02, "RPBE": 2.51}, "agreement": "The slab's 2 methods with dispersion agree on the sign, and span 0.18 eV, or 4% of r²SCAN+rVV10's value. RPBE, without dispersion, has the same sign as r²SCAN+rVV10.", "zero_point_term_to_add_eV": {"r²SCAN+rVV10": -0.01}}, {"quantity": "reaction energy to the lowest adsorbed product found", "definition": "The energy of the lowest adsorbed product found, less that of the surface before the step. It came from a later check, which compared the minima that DFT had already met with any new ones that a learned potential proposed and DFT relaxed. No path to it is given. In it the adatom is on 3 terrace atoms, and has O at 1.70 Å (clear of the terrace) and O at 1.82 Å (on 1 terrace atom).", "eV": {"r²SCAN+rVV10": -0.04, "rev-vdW-DF2": -0.15, "RPBE": -0.27}, "agreement": "The slab's 2 methods with dispersion agree on the sign, and span 0.11 eV. RPBE, without dispersion, has the same sign as r²SCAN+rVV10."}, {"quantity": "desorption energy from the lowest adsorbed product found", "definition": "The energy of the products apart less that of this adsorbed product. No barrier to it was searched for.", "eV": {"r²SCAN+rVV10": 4.96, "rev-vdW-DF2": 4.81, "RPBE": 3.62}, "agreement": "The slab's 2 methods with dispersion agree on the sign, and span 0.15 eV, or 3% of r²SCAN+rVV10's value. RPBE, without dispersion, has the same sign as r²SCAN+rVV10."}], "rate_constants": {"about": "log₁₀ of rates in s⁻¹ over one saddle at one site, by harmonic transition-state theory. Each takes its method's energies, and r²SCAN+rVV10's quantum vibrations of the atoms that the zero-point terms cover, with those under 50 cm⁻¹ raised to that. The spread is that of the methods with dispersion. It isn't the whole error, since tunnelling, other paths, anharmonic motion and the other atoms' entropy are left out. None is given where a barrier is too low for the theory, or from a molecule that the method binds by under 3kT. They haven't been checked against measurements, and aren't rates of growth or etching.", "tables": [{"of": "From the surface before the step over saddle 4. The products lie above this saddle, so the whole step can be far slower. In RPBE another of the path's rises is larger, so there the step can be slower than this.", "rates": [{"celsius": 25, "log10_per_second": {"r²SCAN+rVV10": -5.3, "rev-vdW-DF2": -3.8, "RPBE": -9.1}, "spread_in_decades": 1.5}, {"celsius": 250, "log10_per_second": {"r²SCAN+rVV10": 2.0, "rev-vdW-DF2": 2.9, "RPBE": -0.1}, "spread_in_decades": 0.9}, {"celsius": 600, "log10_per_second": {"r²SCAN+rVV10": 5.9, "rev-vdW-DF2": 6.5, "RPBE": 4.7}, "spread_in_decades": 0.6}]}, {"of": "Backwards from the path's end over saddle 4. In RPBE another of the path's rises is larger, so there the step can be slower than this.", "rates": [{"celsius": 25, "log10_per_second": {"r²SCAN+rVV10": 6.8, "rev-vdW-DF2": 7.1, "RPBE": 5.2}, "spread_in_decades": 0.3}, {"celsius": 250, "log10_per_second": {"r²SCAN+rVV10": 9.0, "rev-vdW-DF2": 9.2, "RPBE": 8.1}, "spread_in_decades": 0.2}, {"celsius": 600, "log10_per_second": {"r²SCAN+rVV10": 10.2, "rev-vdW-DF2": 10.3, "RPBE": 9.6}, "spread_in_decades": 0.1}]}]}, "notes": ["In the surface after the step the other adsorbed O atoms are in the lowest arrangement that was relaxed for this record, so the energies to the gas include their rearranging."], "states": {"about": "All of these are r²SCAN+rVV10's, unless a key names another method. An atom's number is its place in the cell, and a bonded neighbour is any atom within about 1.3 times the sum of the covalent radii, which at a saddle can be a mere contact. Energies count from the surface before the step, with any arriving gas far away. An imaginary wavenumber is from DFT's curvature along a direction that the optimiser's model gave, so its size is a lower limit. Atoms' moments are Hirshfeld's. Where a molecule has no bound empty level, its LUMO is a state of its box. A d band's centre is taken from 10 eV below the Fermi level to 5 eV above. The dipole is the whole cell's, and is positive where its positive end is on top.", "in_order": [{"state": "the surface before the step", "is": "a minimum", "energy_eV": 0.0, "lengths_Å": {"Re65–O69": 4.25, "Re57–O69": 2.02, "Re61–O69": 2.01, "Re62–O69": 2.0}, "bonded_neighbours_Å": {"Re57": "O67 2.01, O69 2.02, 9 Re at 2.65 to 2.84", "Re61": "O69 2.01, O73 2.01, 9 Re at 2.65 to 2.84", "Re62": "O69 2.00, O68 2.00, 9 Re at 2.69 to 2.79", "Re65": "O66 1.70, Re59 2.50, Re58 2.50, Re63 2.51", "O69": "Re62 2.00, Re61 2.01, Re57 2.02"}, "bader_charges_e": {"Re57": 0.61, "Re61": 0.65, "Re62": 0.65, "Re65": 0.76, "O69": -1.0}, "work_function_eV": 6.45, "d_band_centres_from_the_fermi_level_eV": {"Re57": -0.89, "Re61": -0.96, "Re62": -0.99, "Re65": -0.7}, "dipole_e_Å": -0.66}, {"state": "the path's start", "is": "a minimum", "energy_eV": 0.0, "lengths_Å": {"Re65–O69": 4.25, "Re57–O69": 2.02, "Re61–O69": 2.01, "Re62–O69": 2.0}}, {"state": "saddle 1", "is": "a saddle", "energy_eV": 0.72, "lengths_Å": {"Re65–O69": 4.15, "Re57–O69": 2.02, "Re61–O69": 2.01, "Re62–O69": 2.0}, "angles_deg": {"Re57–O69–Re65": 85, "Re61–O69–Re65": 145, "Re62–O69–Re65": 57}, "imaginary_wavenumber_per_cm": 215, "bonded_neighbours_Å": {"Re57": "O67 2.01, O69 2.02, 9 Re at 2.63 to 2.86", "Re61": "O69 2.01, O73 2.02, 9 Re at 2.65 to 2.84", "Re62": "O69 2.00, O68 2.00, 9 Re at 2.68 to 2.79", "Re65": "O66 1.75, Re63 2.45, Re58 2.45, Re59 2.49", "O69": "Re62 2.00, Re61 2.01, Re57 2.02"}, "bader_charges_e": {"Re57": 0.6, "Re61": 0.64, "Re62": 0.64, "Re65": 0.58, "O69": -1.01}, "work_function_eV": 5.82, "dipole_e_Å": -0.3}, {"state": "intermediate 1", "is": "a minimum", "energy_eV": 0.42, "lengths_Å": {"Re65–O69": 4.01, "Re57–O69": 2.02, "Re61–O69": 2.01, "Re62–O69": 2.0}, "other_bonds_since_the_reactants": "Re59–O66 formed"}, {"state": "saddle 2", "is": "a saddle", "energy_eV": 0.69, "lengths_Å": {"Re65–O69": 4.05, "Re57–O69": 2.02, "Re61–O69": 2.01, "Re62–O69": 1.99}, "angles_deg": {"Re57–O69–Re65": 87, "Re61–O69–Re65": 143, "Re62–O69–Re65": 56}, "imaginary_wavenumber_per_cm": 120, "bonded_neighbours_Å": {"Re57": "O67 2.02, O69 2.02, 9 Re at 2.65 to 2.86", "Re61": "O73 1.99, O69 2.01, 9 Re at 2.65 to 2.85", "Re62": "O69 1.99, O68 2.00, 9 Re at 2.68 to 2.78", "Re65": "O66 1.90, Re63 2.32, Re58 2.44, Re59 2.56", "O69": "Re62 1.99, Re61 2.01, Re57 2.02"}, "bader_charges_e": {"Re57": 0.6, "Re61": 0.67, "Re62": 0.65, "Re65": 0.35, "O69": -1.01}, "work_function_eV": 5.35, "dipole_e_Å": -0.03, "other_bonds_since_the_reactants": "Re59–O66 formed"}, {"state": "intermediate 2", "is": "a minimum", "energy_eV": 0.67, "lengths_Å": {"Re65–O69": 4.03, "Re57–O69": 2.02, "Re61–O69": 2.01, "Re62–O69": 1.99}, "other_bonds_since_the_reactants": "Re59–O66 and Re64–O66 formed"}, {"state": "saddle 3", "is": "a saddle", "energy_eV": 0.86, "lengths_Å": {"Re65–O69": 3.67, "Re57–O69": 2.03, "Re61–O69": 2.01, "Re62–O69": 2.01}, "angles_deg": {"Re57–O69–Re65": 87, "Re61–O69–Re65": 143, "Re62–O69–Re65": 55}, "imaginary_wavenumber_per_cm": 88, "bonded_neighbours_Å": {"Re57": "O67 2.02, O69 2.03, 9 Re at 2.65 to 2.85", "Re61": "O73 2.01, O69 2.01, 9 Re at 2.66 to 2.84", "Re62": "O68 2.01, O69 2.01, 10 Re at 2.69 to 3.00", "Re65": "O66 2.00, Re58 2.37, Re63 2.38, Re59 2.81, Re62 3.00", "O69": "Re62 2.01, Re61 2.01, Re57 2.03"}, "bader_charges_e": {"Re57": 0.61, "Re61": 0.65, "Re62": 0.66, "Re65": 0.25, "O69": -1.02}, "work_function_eV": 5.18, "dipole_e_Å": 0.07, "other_bonds_since_the_reactants": "Re59–O66 and Re64–O66 formed"}, {"state": "intermediate 3", "is": "a minimum", "energy_eV": 0.77, "lengths_Å": {"Re65–O69": 3.34, "Re57–O69": 2.04, "Re61–O69": 2.01, "Re62–O69": 2.02}, "other_bonds_since_the_reactants": "Re59–O66, Re62–Re65, Re63–O66 and Re64–O66 formed, and Re59–Re65 parted"}, {"state": "saddle 4", "is": "a saddle", "energy_eV": 1.03, "lengths_Å": {"Re65–O69": 2.85, "Re57–O69": 2.05, "Re61–O69": 2.06, "Re62–O69": 2.03}, "angles_deg": {"Re57–O69–Re65": 93, "Re61–O69–Re65": 145, "Re62–O69–Re65": 61}, "imaginary_wavenumber_per_cm": 83, "bonded_neighbours_Å": {"Re57": "O67 2.01, O69 2.05, 9 Re at 2.67 to 2.85", "Re61": "O73 2.02, O69 2.06, 9 Re at 2.65 to 2.85", "Re62": "O68 2.02, O69 2.03, 10 Re at 2.56 to 2.80", "Re65": "O66 1.85, Re58 2.34, Re63 2.49, Re62 2.56", "O69": "Re62 2.03, Re57 2.05, Re61 2.06"}, "bader_charges_e": {"Re57": 0.6, "Re61": 0.6, "Re62": 0.64, "Re65": 0.56, "O69": -1.04}, "work_function_eV": 5.21, "dipole_e_Å": 0.05, "other_bonds_since_the_reactants": "Re63–O66 formed, and Re59–Re65 parted"}, {"state": "the path's end", "is": "a minimum", "energy_eV": 0.72, "lengths_Å": {"Re65–O69": 1.93, "Re57–O69": 2.19, "Re61–O69": 2.79, "Re62–O69": 2.17}, "bonded_neighbours_Å": {"Re57": "O67 2.02, O69 2.19, 10 Re at 2.67 to 3.21", "Re61": "O73 2.00, 9 Re at 2.63 to 2.84", "Re62": "O68 2.01, O69 2.17, 10 Re at 2.49 to 2.89", "Re65": "O66 1.77, O69 1.93, Re58 2.37, Re62 2.49, Re63 2.78, Re57 3.21", "O69": "Re65 1.93, Re62 2.17, Re57 2.19"}, "bader_charges_e": {"Re57": 0.52, "Re61": 0.4, "Re62": 0.52, "Re65": 1.03, "O69": -1.04}, "work_function_eV": 5.43, "dipole_e_Å": -0.07, "other_bonds_since_the_reactants": "Re57–Re65, Re62–Re65 and Re63–O66 formed, and Re59–Re65 parted"}, {"state": "the surface after the step", "is": "a minimum", "bonded_neighbours_Å": {"Re57": "O72 2.02, O68 2.02, 9 Re at 2.67 to 2.83", "Re61": "O74 2.01, 9 Re at 2.63 to 2.83", "Re62": "O70 2.01, 9 Re at 2.63 to 2.83"}, "bader_charges_e": {"Re57": 0.59, "Re61": 0.32, "Re62": 0.32}, "work_function_eV": 5.58, "dipole_e_Å": -0.15}, {"state": "the leaving gas", "is": "a molecule of ReO₂", "lengths_Å": {"Re65–O69": 1.7}, "bonded_neighbours_Å": {"Re65": "O66 1.70, O69 1.70", "O69": "Re65 1.70"}, "bader_charges_e": {"Re65": 1.7, "O69": -0.85}, "moments_muB": {"molecule": 3.0, "Re65": 2.82}, "homo_lumo_gap_eV": {"r²SCAN+rVV10": 1.75}}]}, "structures": {"about": "Positions in Å of the reacting groups and the atoms that hold them, with the vacuum along +z. The minima and saddles are r²SCAN+rVV10's. The slab is periodic in its plane, so two bonded atoms may be printed a cell apart.", "the path's start": "Re57 6.84 0.82 12.65; Re58 5.50 3.11 12.57; Re59 4.07 5.59 12.57; Re61 9.68 0.82 12.66; Re62 8.21 3.20 12.68; Re63 6.93 5.59 12.57; Re64 5.50 7.90 12.68; Re65 5.50 4.77 14.45; O66 5.50 4.76 16.15; O69 8.26 1.59 13.86", "saddle 1": "Re57 6.84 0.83 12.65; Re58 5.52 3.10 12.60; Re59 4.12 5.57 12.63; Re61 9.68 0.82 12.66; Re62 8.22 3.20 12.69; Re63 6.96 5.58 12.60; Re64 5.51 7.91 12.65; Re65 5.59 4.71 14.44; O66 4.25 5.49 15.27; O69 8.26 1.59 13.87", "saddle 2": "Re57 6.82 0.85 12.64; Re58 5.49 3.17 12.61; Re59 4.08 5.59 12.71; Re61 9.67 0.84 12.66; Re62 8.22 3.19 12.68; Re63 7.02 5.59 12.56; Re64 5.48 7.92 12.72; Re65 5.83 4.80 14.40; O66 4.66 6.30 14.52; O69 8.25 1.60 13.87", "saddle 3": "Re57 6.83 0.84 12.65; Re58 5.47 3.11 12.55; Re59 4.10 5.55 12.68; Re61 9.66 0.83 12.67; Re62 8.21 3.21 12.72; Re63 7.00 5.65 12.53; Re64 5.50 7.94 12.70; Re65 6.06 4.49 14.38; O66 5.25 6.30 14.18; O69 8.25 1.58 13.89", "saddle 4": "Re57 6.83 0.83 12.65; Re58 5.44 3.14 12.63; Re59 4.15 5.53 12.52; Re61 9.65 0.85 12.67; Re62 8.24 3.21 12.67; Re63 6.90 5.59 12.72; Re64 5.49 7.92 12.64; Re65 6.61 3.89 14.52; O66 5.96 5.63 14.57; O69 8.22 1.62 13.93", "the path's end": "Re57 6.83 0.87 12.70; Re58 5.40 3.19 12.58; Re59 4.13 5.55 12.51; Re61 9.67 0.84 12.60; Re62 8.29 3.15 12.65; Re63 6.86 5.57 12.69; Re64 5.50 7.88 12.66; Re65 6.70 3.50 14.54; O66 6.84 5.23 14.89; O69 7.80 1.92 14.37"}, "notes_on_the_results": {"doubts": ["At saddle 4 none of the step's own bonds is clearly forming or breaking: each is either well beyond a bond's length or little changed by the unstable mode, in which O66 moves most. So it's either a very loose saddle or that of another motion on the way, such as a group's turning. Values that rest on it are this path's, and a better path may lie lower."]}, "run_times": ["search for an adatom's site with the learned potential PET-MAD and D3(BJ), 2 runs (75 atoms): 475 to 517 s each on 16 vCPUs (AMD EPYC).", "r²SCAN+rVV10 relaxation, with the learned potential PET-MAD choosing the steps, 14 runs (72 to 75 atoms): 144 to 1,318 s each on 16 vCPUs (AMD EPYC, AMD EPYC 9755, Intel Xeon, Intel Xeon 6975P-C).", "r²SCAN+rVV10 single point, with a search for lower electronic states, 23 runs (72 to 75 atoms): 406 to 1,771 s each on 16 vCPUs (AMD EPYC, AMD EPYC 9755, Intel Xeon).", "r²SCAN+rVV10 relaxations of a molecule in the DFT code, from several shapes and spins (3 atoms): 1,753 s on 8 vCPUs (Intel Xeon).", "starts for a second search with the learned potential PET-MAD and D3(BJ), 2 runs (75 atoms): 189 to 293 s each on 8 vCPUs (AMD EPYC).", "searches for saddles and their ends with a learned potential, and not DFT, 7 runs (75 atoms): 17 to 107 s each on one shared H100.", "single points on a second search's paths with the learned potential PET-MAD and D3(BJ), 2 runs (75 atoms): 34 to 43 s each on 4 vCPUs (AMD EPYC, Intel Xeon).", "search for the step's paths with the learned potential PET-MAD and D3(BJ), 2 runs (75 atoms): 1,072 to 1,863 s each on 16 vCPUs (AMD EPYC).", "r²SCAN+rVV10 search for saddles and their ends in the DFT code, with the learned potential PET-MAD choosing the steps, 2 runs (75 atoms): 5,528 to 6,158 s each on 16 vCPUs (AMD EPYC 9755, Intel Xeon).", "relaxations with the learned potential PET-MAD and D3(BJ) (72 atoms): 394 s on 8 vCPUs (AMD EPYC).", "r²SCAN+rVV10 relaxation of a molecule in the DFT code, with the learned potential PET-MAD choosing the steps, 2 runs (3 atoms): 80 to 143 s each on 8 vCPUs (Intel Xeon).", "r²SCAN+rVV10 single point of a molecule in the DFT code, with a search for lower electronic states, 2 runs (3 atoms): 106 to 136 s each on 8 vCPUs (Intel Xeon).", "rev-vdW-DF2 single point of a molecule in the DFT code, with a search for lower electronic states (3 atoms): 86 s on 8 vCPUs (Intel Xeon).", "RPBE single point of a molecule in the DFT code, with a search for lower electronic states (3 atoms): 56 s on 8 vCPUs (Intel Xeon).", "rev-vdW-DF2 single point, with a search for lower electronic states, 2 runs (75 atoms): 523 to 753 s each on 16 vCPUs (AMD EPYC 9755).", "RPBE single point, with a search for lower electronic states, 2 runs (75 atoms): 510 to 578 s each on 16 vCPUs (AMD EPYC 9755).", "rev-vdW-DF2 single points on 3 structures in the DFT code, with a search for lower electronic states (75 atoms): 1,764 s on 16 vCPUs (AMD EPYC 9755).", "RPBE single points on 3 structures in the DFT code, with a search for lower electronic states (75 atoms): 1,632 s on 16 vCPUs (AMD EPYC 9755).", "r²SCAN+rVV10 force constants by finite differences in the DFT code, 6 runs (72 to 75 atoms): 1,552 to 3,663 s each on 16 vCPUs (AMD EPYC, AMD EPYC 9755).", "r²SCAN+rVV10 force constants by finite differences in the DFT code (3 atoms): 402 s on 8 vCPUs (Intel Xeon).", "relaxations with a learned potential, and not DFT (75 atoms): 1 s on one shared H100.", "r²SCAN+rVV10 rough relaxation of a proposed saddle across its mode in the DFT code, with the learned potential PET-MAD choosing the steps, 4 runs (75 atoms): 178 to 290 s each on 16 vCPUs (AMD EPYC 9755).", "r²SCAN+rVV10 rough relaxation of a proposed minimum in the DFT code, with the learned potential PET-MAD choosing the steps, 3 runs (75 atoms): 217 to 314 s each on 16 vCPUs (AMD EPYC 9755).", "rev-vdW-DF2 single points on 5 structures in the DFT code, with a search for lower electronic states (75 atoms): 2,789 s on 16 vCPUs (AMD EPYC 9755).", "RPBE single points on 5 structures in the DFT code, with a search for lower electronic states (75 atoms): 3,772 s on 16 vCPUs (AMD EPYC 9755)."]}